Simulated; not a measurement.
{"formula": "Dy(IO3)3", "space_group": "P2_1/c", "property": "point defect", "of": {"defect": "Ca on Dy's site"}, "method": {"name": "HSE06 supercell at one k-point, with the atoms held where r²SCAN left them after a search in PBEsol, and corrected for its size", "program": "VASP 6.6.1, with our DFT code for the band gap and the permittivities, and pydefect 0.10.1 for the correction", "known_error": "Only two deep acceptors' levels were checked, which were 0.06 and 0.13 eV deeper than measured; it binds localised holes less deeply than our study in r²SCAN, by up to 2 eV in the widest gaps."}, "notes": ["Charges from +1 to −1 were calculated, in a supercell of 104 atoms whose images lie 11.1 Å apart. There, at one mean-value k-point, away from Γ, VASP relaxed eleven defect structures with PBEsol, and then, with r²SCAN, the best at each charge that the defect held. A relaxation stops, often at its first step in the second functional, once it is predicted to gain under 4 meV more in the first or 8 meV in the second, and that gain is counted. One that runs out of steps may have up to 50 meV left. The size correction (after Kumagai and Oba) uses a static permittivity of 8.3 to 9.8 by axis.", "This Ca has no valence electron left to give once the defect's charge is −1, so at +1 the further holes are on the host's atoms. Only the nearest neighbours are listed, so longer bonds may be left out.", "The remaining notes are on the crystal's structure and ground state.", "Dy is calculated as trivalent, with its 4f electrons held in the core, so their moment and levels are left out. Its PAW file is pslibrary's, regenerated with an added f projector that was set by agreement with VASP.", "The gap in r²SCAN is usually too narrow, but the 4f levels that are left out, above all Pr's and Tb's, can really lie inside a wide gap, and make the real one narrower still.", "The ground state's values with spin–orbit coupling are our DFT code's without it, plus the changes that VASP finds in r²SCAN, since our DFT code can't add it with our PAW files that hold 4f electrons in the core."], "caution": "Some of these results are doubtful; see the notes after them.", "values": {"host_band_gap_eV": 4.9, "stable_charges": [1, -1], "transition_levels": [{"charges": "+1/-1", "above_valence_band_eV": 0.8, "below_conduction_band_eV": 4.1}]}, "structure": {"cell": {"a": 7.072, "b": 8.544, "c": 13.354, "beta": 99.3}, "sites": [["Dy", "4e", 0.17, 0.2426, 0.1452], ["I", "4e", 0.1641, 0.704, 0.1107], ["I", "4e", 0.2683, 0.025, 0.8894], ["I", "4e", 0.3298, 0.5448, 0.8558], ["O", "4e", 0.0206, 0.5268, 0.3893], ["O", "4e", 0.0313, 0.167, 0.4915], ["O", "4e", 0.1503, 0.6971, 0.8233], ["O", "4e", 0.1489, 0.5236, 0.1807], ["O", "4e", 0.2217, 0.2119, 0.8234], ["O", "4e", 0.3221, 0.0847, 0.0201], ["O", "4e", 0.3369, 0.0307, 0.2296], ["O", "4e", 0.3664, 0.6633, 0.0474], ["O", "4e", 0.4675, 0.1716, 0.6399]], "relaxed_in": "r²SCAN", "starting_structure": "a calculated one from the Materials Project"}, "ground_state": {"method": "r²SCAN", "program": "our DFT code", "energy_above_hull_meV_per_atom": 0, "magnetic_order_without_4f_moments": "none"}, "notes_on_the_results": {"notes": ["VASP then ran HSE06 on three of the defect's structures and on the perfect cell, with the atoms held. Those are the states that were stable in r²SCAN or might become so, and the hybrid hasn't tested any other charge. The valence-band top is the perfect cell's highest level, moved by r²SCAN's step from its k-point to the true top, and the gap of 4.9 eV is HSE06's by our DFT code. These values leave out spin–orbit coupling, which narrows the ground state's gap by 0.05 eV. The 4f electrons of Dy are held in the core, so any band edge, level or trapping that they would bring is left out.", "As the Fermi level rises through the gap, the defect's charge goes from +1 to −1. (+1/−1) lies 0.80 eV above the valence-band top and 4.10 eV below the conduction-band bottom. It takes more than one electron at once (negative U), and there the charge 0 lies 0.16 eV higher.", "Counting from the valence-band top, the study from r²SCAN's energies, in the same gap, has (+1/0) unsettled at 0.38 eV; (0/−1) at 1.25 eV. That study's energy at a charge of 0 isn't plain r²SCAN's, whose self-interaction tends to spread a carrier. The trapped hole's energy is taken from its orbital, as calculated in the same structure without that carrier.", "At a charge of −1, it has 8 O at 2.27 to 2.62 Å, where Dy had 8 O at 2.24 to 2.52 Å. At a charge of +1, it has 8 O at 2.26 to 2.67 Å, where Dy had 8 O at 2.24 to 2.52 Å, and 3 O atoms have moved 1.0 to 1.3 Å off their sites, and two O have formed a bond of 1.41 Å.", "At a charge of 0, HSE06 leaves a force of 1.0 eV/Å, net of any in the perfect cell, on an atom of a localised state that misses being stable by 0.16 eV, so that state might gain up to some tenths of an eV by relaxing. With self-interaction taken out, the study in r²SCAN traps a hole 1.25 eV from the valence-band top, at a charge of 0. Methods can differ by half an eV or more on such a carrier, even on one structure.", "HSE06 often makes so wide a gap too narrow, by a few tenths of an eV or, in the widest, by over 2 eV, so levels may lie further from one edge or both than is given, and one just inside the true gap may be missed.", "Another form of this crystal is 5 meV per atom lower, so this one may be unstable to a distortion that this supercell can't hold."]}, "run_times": {"this_property": ["Our DFT code, r²SCAN single point (52 atoms, 18 k-points): 11 s on 16 vCPUs (AMD EPYC).", "Our DFT code, HSE06 single point with band energies (52 atoms, 12 k-points, bands at 3 k-points): 6.0 min on 32 vCPUs (AMD EPYC).", "Our DFT code, r²SCAN single point with band energies (52 atoms, 24 k-points, bands at 4 k-points): 29 s on 16 vCPUs (AMD EPYC).", "Our DFT code, r²SCAN DFPT Γ-point phonons, permittivity and Born charges with their ground state (52 atoms, 18 k-points, 32-point k-mesh for the field's response in a reduced basis): 1.8 h on 16 vCPUs (AMD EPYC).", "pydefect, finite-size charge corrections, 21 runs: 2 to 7 s each on 4 vCPUs, summing to 58 s.", "Its runs, timed or not, include those on the perfect crystal, and the semilocal search for the defect's structures."]}}